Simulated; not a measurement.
{"formula": "NpTe", "space_group": "Fm-3m", "property": "plasma frequency and Fermi velocity", "method": {"name": "r²SCAN+rVV10", "program": "The DFT code and BoltzTraP2 26.3.1", "known_error": "In our tests on 28 metals, its plasma frequencies missed the measured ones by 13% in the median and were mostly too high, most of all in the magnets Fe and FeSn, at 1.7 and 2.6 times the measured."}, "notes": ["BoltzTraP2 interpolated the bands from 169 irreducible k-points. The sums over the Fermi surface are at 300 K, without spin–orbit coupling, averaged over magnetic domains. The plasma frequency is Drude's, unscreened. All electrons are taken to have one mean free path λ, which isn't calculated. Correlations that make electrons heavier are left out.", "In reality an actinide's 5f bands are much changed by spin–orbit coupling and by correlation, which are left out, so these figures are only a rough guide wherever those bands reach the Fermi level.", "These are the figures of the magnetic order that is given, and can change much with that order.", "The remaining notes are on the crystal's structure and ground state.", "A partly filled 5f shell has several states in r²SCAN, and a calculation can end in one that is up to 0.1 eV per atom above the lowest, with another gap and another ranking of the magnetic orders. In our tests, r²SCAN's volumes for metals with moments on uranium, plutonium or americium ran from 6% too small to 15% too large.", "The ground state's moments on neptunium are the spins alone, without the orbital moments that spin–orbit coupling brings. The real moments on neptunium, and their order, may be quite different, and in many such metals they vanish.", "DFT can miss strong correlation in the 5f bands of neptunium, so the real states at the Fermi level may be quite different.", "r²SCAN+rVV10 can give a metal moments that are too large, or that the real one lacks, and can choose the wrong order."], "caution": "The crystal's structure or ground state is in some doubt; see the notes after the results.", "structure": {"cell": {"a": 6.271}, "sites": [["Np", "4a", 0, 0, 0], ["Te", "4b", 0.5, 0.5, 0.5]], "relaxed_in": "r²SCAN+rVV10", "starting_structure": "a calculated one from the Materials Project"}, "values": {"plasma_frequency_eV": 2.83, "rms_fermi_velocity_1e5_m_per_s": 3.4, "resistivity_times_mean_free_path_1e-16_ohm_m2": 22.5}, "ground_state": {"method": "r²SCAN+rVV10", "program": "dft", "energy_above_hull_meV_per_atom": 0, "magnetic_order": "antiferromagnetic", "kind_of_order_is_decided_in_this_method": false}, "notes_on_the_results": {"notes": ["On their own k-mesh, these sums have 0.82 states per eV and atom at the Fermi level.", "The remaining notes are on the crystal's structure and ground state.", "In its magnetic order, a distortion strains the crystal by up to 1.8%, which is averaged out in the structure that is given.", "Its orders lie further apart than couplings of spins could put them, mostly by their fillings of the 5f orbitals, so the order is in doubt."]}, "run_times": {"this_property": ["r²SCAN+rVV10 single point with band energies, 3 runs (4 atoms, 2,025 k-points, spin-polarised): from 33 s (bands at 88 k-points) to 40 s (bands at 169 k-points) on 16 vCPUs (AMD EPYC), summing to 1.9 min.", "BoltzTraP2, band interpolation and Boltzmann transport, 2 runs (4 atoms, 8 bands): 7 s (88 irreducible k-points) and 7 s (169 irreducible k-points) on 4 vCPUs (AMD EPYC).", "Together these used 31 vCPU-minutes."]}}